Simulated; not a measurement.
{"series": "Ions by the loss of OiPr from In(OiPr)X2, in the gas", "what_changes": "the ligand X", "about": "These values are gathered from the members' own records, and the series may have further members that aren't given here. A pair of members is compared in the methods that have both. The methods disagree on it if two put it in opposite orders, each by more than any stated margin, and it's otherwise too close to tell if one is within that margin. Signs are counted likewise. A percentage is null where the mean size is within the margin. Agreement between methods doesn't show that they're right.", "quantities": [{"quantity": "the threshold at 0 K of dissociative attachment, with the electron on what is lost, in eV", "methods_and_checks": ["A threshold is the least energy that an electron has to bring for the parts at rest, with no barrier or resonance calculated, and a negative one means that the step gives out energy. Single points in PySCF, in a triple-zeta basis with diffuse functions (quadruple zeta for CCSD(T)), on ωB97X-D3(BJ) structures, with a shared spin–orbit shift and, unless the value is vertical, zero-point energy. A member may never have been made. Each ion has the lowest form that any start reached. Other isomers weren't searched for, and may lie lower. Thresholds of attachment aren't checked against measurements."], "members": [{"member": "e⁻ + InH2(OiPr) → InH2 + OiPr⁻ (X = H)", "ωB97M-V": 1.66, "PBE0-D3(BJ)": 1.58, "r²SCAN-D4": 1.53, "B2GP-PLYP-D3(BJ)": 1.71, "CCSD(T)": 1.71}, {"member": "e⁻ + InMe2(OiPr) → InMe2 + OiPr⁻ (X = Me)", "ωB97M-V": 1.73, "PBE0-D3(BJ)": 1.64, "r²SCAN-D4": 1.58, "B2GP-PLYP-D3(BJ)": 1.74, "CCSD(T)": 1.78}], "agreement": {"margin": 0.05, "all methods": {"on_each_member's_sign": {"agree": 2, "disagree": 0}, "on_each_pair's_order": {"agree": 0, "disagree": 0, "too_close_to_tell": 1}}, "PBE0-D3(BJ) against ωB97M-V": {"on_each_member's_sign": {"agree": 2, "disagree": 0}, "on_each_pair's_order": {"agree": 1, "disagree": 0}, "mean_difference": -0.085, "mean_absolute_difference_as_percent_of_the_mean_size": 5.0, "mean_absolute_difference_in_changes_between_members_as_percent_of_their_mean_size": 14.3}, "r²SCAN-D4 against ωB97M-V": {"on_each_member's_sign": {"agree": 2, "disagree": 0}, "on_each_pair's_order": {"agree": 0, "disagree": 0, "too_close_to_tell": 1}, "mean_difference": -0.14, "mean_absolute_difference_as_percent_of_the_mean_size": 8.3, "mean_absolute_difference_in_changes_between_members_as_percent_of_their_mean_size": 28.6}, "B2GP-PLYP-D3(BJ) against ωB97M-V": {"on_each_member's_sign": {"agree": 2, "disagree": 0}, "on_each_pair's_order": {"agree": 0, "disagree": 0, "too_close_to_tell": 1}, "mean_difference": 0.03, "mean_absolute_difference_as_percent_of_the_mean_size": 1.8, "mean_absolute_difference_in_changes_between_members_as_percent_of_their_mean_size": 57.1}, "CCSD(T) against ωB97M-V": {"on_each_member's_sign": {"agree": 2, "disagree": 0}, "on_each_pair's_order": {"agree": 1, "disagree": 0}, "mean_difference": 0.05, "mean_absolute_difference_as_percent_of_the_mean_size": 2.9, "mean_absolute_difference_in_changes_between_members_as_percent_of_their_mean_size": 0.0}}}, {"quantity": "the threshold at 0 K of dissociative ionisation, in eV", "methods_and_checks": ["A threshold is the least energy that an electron has to bring for the parts at rest, with no barrier or resonance calculated, and a negative one means that the step gives out energy. Single points in PySCF, in a triple-zeta basis with diffuse functions (quadruple zeta for CCSD(T)), on ωB97X-D3(BJ) structures, with a shared spin–orbit shift and, unless the value is vertical, zero-point energy. A member may never have been made. Each ion has the lowest form that any start reached. Other isomers weren't searched for, and may lie lower. The check that follows covers only the members that are marked as within it. On 16 measured thresholds of dissociative ionisation (of halomethanes, three hydrides and three carbonyls), ωB97M-V is off by a mean of 0.25 eV (2.1%), which passes the limit of 3% that was set beforehand, as do its trends."], "members": [{"member": "e⁻ + InH2(OiPr) → InH2⁺ + OiPr + 2 e⁻ (X = H)", "ωB97M-V": 10.04, "PBE0-D3(BJ)": 9.92, "r²SCAN-D4": 10.0, "B2GP-PLYP-D3(BJ)": 10.13, "CCSD(T)": 10.21}, {"member": "e⁻ + InMe2(OiPr) → InMe2⁺ + OiPr + 2 e⁻ (X = Me)", "ωB97M-V": 9.27, "PBE0-D3(BJ)": 9.07, "r²SCAN-D4": 9.14, "B2GP-PLYP-D3(BJ)": 9.3, "CCSD(T)": 9.45}], "agreement": {"margin": 0.05, "all methods": {"on_each_member's_sign": {"agree": 2, "disagree": 0}, "on_each_pair's_order": {"agree": 1, "disagree": 0}}, "PBE0-D3(BJ) against ωB97M-V": {"on_each_member's_sign": {"agree": 2, "disagree": 0}, "on_each_pair's_order": {"agree": 1, "disagree": 0}, "mean_difference": -0.16, "mean_absolute_difference_as_percent_of_the_mean_size": 1.7, "mean_absolute_difference_in_changes_between_members_as_percent_of_their_mean_size": 10.4}, "r²SCAN-D4 against ωB97M-V": {"on_each_member's_sign": {"agree": 2, "disagree": 0}, "on_each_pair's_order": {"agree": 1, "disagree": 0}, "mean_difference": -0.085, "mean_absolute_difference_as_percent_of_the_mean_size": 0.9, "mean_absolute_difference_in_changes_between_members_as_percent_of_their_mean_size": 11.7}, "B2GP-PLYP-D3(BJ) against ωB97M-V": {"on_each_member's_sign": {"agree": 2, "disagree": 0}, "on_each_pair's_order": {"agree": 1, "disagree": 0}, "mean_difference": 0.06, "mean_absolute_difference_as_percent_of_the_mean_size": 0.6, "mean_absolute_difference_in_changes_between_members_as_percent_of_their_mean_size": 7.8}, "CCSD(T) against ωB97M-V": {"on_each_member's_sign": {"agree": 2, "disagree": 0}, "on_each_pair's_order": {"agree": 1, "disagree": 0}, "mean_difference": 0.175, "mean_absolute_difference_as_percent_of_the_mean_size": 1.8, "mean_absolute_difference_in_changes_between_members_as_percent_of_their_mean_size": 1.3}}}, {"quantity": "the threshold at 0 K of dissociative attachment, with the electron on what remains, in eV", "methods_and_checks": ["A threshold is the least energy that an electron has to bring for the parts at rest, with no barrier or resonance calculated, and a negative one means that the step gives out energy. Single points in PySCF, in a triple-zeta basis with diffuse functions (quadruple zeta for CCSD(T)), on ωB97X-D3(BJ) structures, with a shared spin–orbit shift and, unless the value is vertical, zero-point energy. A member may never have been made. Each ion has the lowest form that any start reached. Other isomers weren't searched for, and may lie lower. Thresholds of attachment aren't checked against measurements."], "members": [{"member": "e⁻ + InH2(OiPr) → InH2⁻ + OiPr (X = H)", "ωB97M-V": 2.02, "PBE0-D3(BJ)": 1.89, "r²SCAN-D4": 1.89, "B2GP-PLYP-D3(BJ)": 2.16, "CCSD(T)": 2.12}, {"member": "e⁻ + InMe2(OiPr) → InMe2⁻ + OiPr (X = Me)", "ωB97M-V": 2.22, "PBE0-D3(BJ)": 2.11, "r²SCAN-D4": 2.08, "B2GP-PLYP-D3(BJ)": 2.28, "CCSD(T)": 2.28}], "agreement": {"margin": 0.05, "all methods": {"on_each_member's_sign": {"agree": 2, "disagree": 0}, "on_each_pair's_order": {"agree": 1, "disagree": 0}}, "PBE0-D3(BJ) against ωB97M-V": {"on_each_member's_sign": {"agree": 2, "disagree": 0}, "on_each_pair's_order": {"agree": 1, "disagree": 0}, "mean_difference": -0.12, "mean_absolute_difference_as_percent_of_the_mean_size": 5.7, "mean_absolute_difference_in_changes_between_members_as_percent_of_their_mean_size": 10.0}, "r²SCAN-D4 against ωB97M-V": {"on_each_member's_sign": {"agree": 2, "disagree": 0}, "on_each_pair's_order": {"agree": 1, "disagree": 0}, "mean_difference": -0.135, "mean_absolute_difference_as_percent_of_the_mean_size": 6.4, "mean_absolute_difference_in_changes_between_members_as_percent_of_their_mean_size": 5.0}, "B2GP-PLYP-D3(BJ) against ωB97M-V": {"on_each_member's_sign": {"agree": 2, "disagree": 0}, "on_each_pair's_order": {"agree": 1, "disagree": 0}, "mean_difference": 0.1, "mean_absolute_difference_as_percent_of_the_mean_size": 4.7, "mean_absolute_difference_in_changes_between_members_as_percent_of_their_mean_size": 40.0}, "CCSD(T) against ωB97M-V": {"on_each_member's_sign": {"agree": 2, "disagree": 0}, "on_each_pair's_order": {"agree": 1, "disagree": 0}, "mean_difference": 0.08, "mean_absolute_difference_as_percent_of_the_mean_size": 3.8, "mean_absolute_difference_in_changes_between_members_as_percent_of_their_mean_size": 20.0}}}]}